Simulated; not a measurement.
{"formula": "Sr2NiRh", "space_group": "Amm2", "property": "magnetic ordering temperature, exchange couplings and magnons", "method": {"name": "r²SCAN linear response, with a classical Monte Carlo", "program": "The DFT code and UppASD 6.0.2"}, "notes": ["The spins are turned slightly, with all the electrons free to relax, and the energy is mapped on E = −Σ J e·e over pairs of unit vectors, so a positive J favours parallel spins.", "The model leaves out anisotropy, which can hold a collinear order against a small gain.", "The Curie–Weiss temperature is much rougher than an ordering temperature, and can have the wrong sign where couplings compete.", "A coupling's neighbours are the number of such pairs that an atom of its first site has, on average."], "caution": "Some of these results are doubtful; see the notes after them.", "structure": {"cell": {"a": 4.352, "b": 4.64, "c": 10.516}, "sites": [["Sr", "2a", 0, 0, 0], ["Sr", "2b", 0.5, 0, 0.2896], ["Ni", "2a", 0, 0, 0.6848], ["Rh", "2b", 0.5, 0, 0.607]], "relaxed_in": "r²SCAN", "starting_structure": "a calculated one from the Alexandria database"}, "values": {"neel_temperature_K": 106, "mean_field_temperature_K": 276, "curie_weiss_temperature_K": 180, "model_keeps_the_order": false, "magnon_bandwidth_meV": null, "mean_spins_with_what_they_induce_μB": {"Ni": 0.37, "Rh": 0.17}, "chief_couplings": [{"pair": "Ni–Rh", "distance_Å": 2.32, "neighbours": 2, "spins": "parallel", "J_meV": 27.8}, {"pair": "Ni–Rh", "distance_Å": 5.19, "neighbours": 4, "spins": "opposed", "J_meV": -0.45}, {"pair": "Ni–Rh", "distance_Å": 5.46, "neighbours": 4, "spins": "half opposed", "J_meV": -0.36}, {"pair": "Ni–Ni", "distance_Å": 4.35, "neighbours": 2, "spins": "parallel", "J_meV": 7.5}, {"pair": "Ni–Ni", "distance_Å": 4.64, "neighbours": 2, "spins": "opposed", "J_meV": -1.8}, {"pair": "Rh–Rh", "distance_Å": 4.35, "neighbours": 2, "spins": "parallel", "J_meV": 1.0}]}, "ground_state": {"method": "r²SCAN", "program": "dft", "energy_above_hull_meV_per_atom": 43, "magnetic_order": "antiferromagnetic"}, "notes_on_the_results": {"notes": ["In this calculation it is a metal.", "All of one atom's couplings add up to: Ni +78.7, Rh +62.3 meV. In such a sum each counts as positive where it favours this order. The model fades them out between 12 and 24 Å, and each sum is of the faded ones, though the chief couplings are given whole. In the model, parallel spins lie 6.9 meV per spin above this order, with the structure held.", "Cooled in UppASD, the model ends in a spiral or canted state, 0.10 meV per spin below this order. That gain is 0.3% of the cooled state's energy. In that state the Ni–Rh pairs at 5.46 Å that are opposed in this order have a mean cosine of 0.00, and the Ni–Rh pairs at 5.46 Å that are parallel in this order have a mean cosine of 0.00.", "In a classical Monte Carlo (UppASD) the cooled state orders at 106 K, against 276 K in mean field. That state isn't the collinear order that was calculated, but is nearly level with it and has no net moment either, so its temperatures are taken for the crystal's. In one direction its order has next to no stiffness, since its layers or chains are hardly coupled or since couplings cancel, and a lone layer or chain of such spins never quite orders. So the Monte Carlo's figure is only an estimate: the temperature at which the order spreads across the finite sample that was simulated, or across one of its layers. Whether and where the real crystal orders would depend on its anisotropy and on quantum fluctuations, which are left out.", "The response is on a k-mesh of 486 points, with a smearing of 0.1 eV.", "Moments this small change their size as they turn, which the model leaves out, so the temperatures may be wrong by a factor of two or more.", "A metal's distant couplings converge slowly. In our test on 142 metals of up to 16 atoms, by the force theorem, a k-mesh 1.5 times as fine, with the couplings faded out by 36 Å, changed the mean-field temperature by a median 1%. It changed those stiffnesses and magnon speeds that we would give as values by a median 3%, and one in ten by over 14%, and it reversed the order's stability against small turns in 9 of the metals.", "The remaining notes are on the crystal's structure and ground state.", "The crystal lies 43 meV per atom above another structure of this formula, one from Alexandria in space group R3m.", "DFT often gives a metal weak moments that the real one lacks, so this one's may not be real."]}, "run_times": {"this_property": ["r²SCAN single point (8 atoms, 72 k-points, spin-polarised, light settings): 41 s on 4 vCPUs (Intel Xeon).", "r²SCAN single point with exchange couplings (8 atoms, 486 k-points, spin-polarised): 5.5 min on 16 vCPUs (Intel Xeon).", "UppASD, classical Heisenberg Monte Carlo temperature scan with the model's ground state (4 spins and 2,188 couplings per cell, supercells of some thousands of spins): 8.8 min on 2 vCPUs (AMD EPYC).", "Together these used 1.8 vCPU-hours."]}}